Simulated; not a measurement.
{"formula": "Rb2ZnSbH", "space_group": "P2_1/m", "property": "Bader charges", "method": {"name": "r²SCAN+rVV10, with Bader's analysis of the density", "program": "our DFT code", "known_error": "In our tests on over 100 crystals, our DFT code's and VASP's mean charges of an element differed by 0.01 e in the median, and by about 0.3 e at most, in perchlorates, where our DFT code's match a calculation with all the electrons."}, "notes": ["A Bader charge is not an oxidation state: in a salt it's usually smaller, and in an alloy it also counts how the atoms share the space.", "Our own script averages the atoms' charges, and gives any maximum of the density on a bond between two like atoms of a non-metal or metalloid to those atoms.", "The values leave out spin–orbit coupling.", "The remaining notes are on the crystal's structure and ground state.", "The gap in r²SCAN+rVV10 is typically 20 to 30% too narrow, by our tests."], "values": {"mean_charges_e": {"Rb": 0.75, "Zn": 0.24, "Sb": -1.18, "H": -0.56}, "mean_basin_volumes_Å3": {"Rb": 31.9, "Zn": 22.0, "Sb": 54.7, "H": 15.8}}, "structure": {"cell": {"a": 7.315, "b": 4.475, "c": 10.129, "beta": 108.95}, "sites": [["Rb", "2e", 0.1963, 0.25, 0.4029], ["Rb", "2e", 0.2147, 0.25, 0.9585], ["Zn", "2e", 0.5479, 0.25, 0.7622], ["Sb", "2e", 0.645, 0.25, 0.2846], ["H", "2e", 0.7902, 0.25, 0.8267]], "relaxed_in": "r²SCAN+rVV10", "starting_structure": "a calculated one from the Alexandria database"}, "ground_state": {"method": "r²SCAN+rVV10", "program": "our DFT code", "energy_above_hull_meV_per_atom": 26, "magnetic_order": "none"}, "run_times": {"this_property": ["Our DFT code, r²SCAN+rVV10 single point with Bader charges (10 atoms, 120 k-points): 50 s on 4 vCPUs (Intel Xeon)."]}}